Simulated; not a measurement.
{"formula": "C4H6N4O3S2", "space_group": "P-1", "property": "band gap", "method": {"name": "HSE06, without phonons or spin–orbit coupling, but for the values that name the coupling", "program": "dft", "known_error": "In our tests on crystals of molecules or rare-gas atoms, HSE06's gap was 2 to 4.6 eV narrower than our G₀W₀'s and 3.8 narrower than one measured band gap, though 0.3 above one edge of absorption."}, "notes": ["Coordinates of k are in the reciprocal axes of the conventional cell."], "structure": {"cell": {"a": 5.224, "b": 8.763, "c": 9.163, "alpha": 103.42, "beta": 99.73, "gamma": 99.81}, "sites": [["C", "2i", 0.0789, 0.1637, 0.3272], ["C", "2i", 0.1702, 0.822, 0.4817], ["C", "2i", 0.231, 0.6614, 0.2439], ["C", "2i", 0.4132, 0.6544, 0.1347], ["H", "2i", 0.0485, 0.3573, 0.1104], ["H", "2i", 0.0555, 0.8394, 0.0043], ["H", "2i", 0.3067, 0.5804, 0.0209], ["H", "2i", 0.429, 0.4034, 0.8247], ["H", "2i", 0.4633, 0.8867, 0.3726], ["H", "2i", 0.5076, 0.7736, 0.1298], ["O", "2i", 0.0366, 0.5542, 0.2333], ["O", "2i", 0.3136, 0.0352, 0.1191], ["O", "2i", 0.4988, 0.3201, 0.274], ["N", "2i", 0.0984, 0.2506, 0.064], ["N", "2i", 0.1074, 0.9646, 0.7021], ["N", "2i", 0.2509, 0.9575, 0.5925], ["N", "2i", 0.2984, 0.7962, 0.3641], ["S", "2i", 0.0969, 0.3091, 0.4954], ["S", "2i", 0.2757, 0.1912, 0.1918]], "relaxed_in": "r²SCAN+rVV10", "starting_structure": "a measured one from the Crystallography Open Database"}, "values": {"band_gap_eV": 4.4, "gap_type": "indirect", "valence_top_at": "Γ", "conduction_bottom_at": "zone-boundary point k = (0.5, −0.5, 0)", "least_direct_gap_eV": 4.47, "least_direct_gap_at": "zone-boundary point k = (0.5, −0.5, 0)", "band_gap_with_spin_orbit_eV": 4.4}, "ground_state": {"method": "r²SCAN+rVV10", "program": "dft", "energy_above_hull_meV_per_atom": 236, "band_gap_eV": 3.53, "magnetic_order": "none"}, "notes_on_the_results": {"notes": ["Spin–orbit coupling doesn't change the gap in r²SCAN on this structure, and so is taken not to change HSE06's."]}, "run_times": {"this_property": ["HSE06 single point with band energies (38 atoms, 16 k-points, bands at 4 k-points): 15 s on 16 vCPUs (AMD EPYC).", "r²SCAN single point, 2 runs (38 atoms): 9 s (30 k-points) and 23 s (112 k-points) on 16 vCPUs (Intel Xeon).", "r²SCAN single point with band energies, 3 runs (38 atoms, 30 k-points): from 12 s (bands at 30 k-points) to 37 s (bands at 113 k-points) on 16 vCPUs (Intel Xeon), summing to 63 s.", "r²SCAN+SOC single point with band energies (38 atoms, 30 k-points, with a search for the band edges over many further k-points): 38 s on 16 vCPUs (Intel Xeon).", "Together these used 39 vCPU-minutes.", "Of these, the runs added for a study of the band edges with spin–orbit coupling (methods run: r²SCAN, r²SCAN+SOC) used 35 vCPU-minutes.", "A calculation may also rest on runs that weren't added for it."]}}